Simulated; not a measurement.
{"formula": "PbSn3Te4", "space_group": "Pm-3m", "property": "vacancy", "of": {"defect": "Sn vacancy", "charge": 0}, "method": {"name": "r²SCAN+rVV10 supercell, relaxed in a fixed cell", "program": "dft", "known_error": "In 25 pure metals the vacancy's energy was 0.3 eV from the measured one on average and up to 1.1 eV off, and five vacancies other than O's in compounds with a gap were 0.2 to 1.1 eV too low; no alloy or metallic compound was checked, and of magnetic compounds only two oxides, whose O vacancies were 0.3 and 0.9 eV too high."}, "notes": ["Only the neutral defect was calculated, though in a crystal with a gap a charged one may cost less.", "The values leave out spin–orbit coupling.", "The remaining notes are on the crystal's structure and ground state.", "Without spin–orbit coupling, the gap in r²SCAN+rVV10 of a compound of Pb, Bi or Po can be far wider than the real one, as it is in PbTe and Bi₂Te₃."], "structure": {"cell": {"a": 6.375}, "sites": [["Pb", "1a", 0, 0, 0], ["Sn", "3c", 0, 0.5, 0.5], ["Te", "1b", 0.5, 0.5, 0.5], ["Te", "3d", 0.5, 0, 0]], "relaxed_in": "r²SCAN+rVV10", "starting_structure": "an ordered model of a disordered alloy, made by putting other elements into a structure from the Materials Project or the Crystallography Open Database and relaxing it with the learned potential PET-OMat"}, "values": {"formation_energy_with_its_atom_put_in_its_element_eV": null, "element_as": null, "change_of_net_moment_muB": null}, "ground_state": {"method": "r²SCAN+rVV10", "program": "dft", "energy_above_hull_meV_per_atom": 5, "magnetic_order": "none"}, "notes_on_the_results": {"notes": ["Its energy isn't settled. The electrons or holes that it frees crowd the bands of so small a supercell, which can make its energy far too high. In a supercell of 64 atoms that repeats every 12.7 Å, the calculation gave −0.11 eV for the vacancy, against grey Sn (space group Fd-3m). That is after 1.09 eV was taken off, by an estimate, for electrons or holes that crowd the bands. The vacancy is set against the supercell relaxed without it, which lies 0.03 eV under the undistorted crystal. A lone vacancy's energy in this crystal may be very different, so nothing here counts as a value. A learned potential (PET-OMat) gave DFT its first guess. Two further starting structures for DFT had a new bond between two of the vacancy's anions. One of those gave the lowest form, though those anions moved apart again. Its lead over the other forms may include the crystal's own gain."]}, "run_times": {"this_property": ["The learned potential PET-OMat, relaxations of a supercell with a vacancy (63 atoms, 1 defect position): 40 s on 16 vCPUs (AMD EPYC).", "r²SCAN+rVV10 relaxation in a fixed cell, 4 runs (4 k-points): from 33 s (63 atoms, 4 steps) to 89 s (63 atoms, 10 steps) on 16 vCPUs (AMD EPYC), summing to 3.9 min.", "r²SCAN+rVV10 single point, 10 runs: from 27 s (63 atoms, 4 k-points) to 2.4 min (64 atoms, 3×3×3 k-mesh) on 16 vCPUs (AMD EPYC), summing to 11 min.", "r²SCAN+rVV10 single point, 2 runs (8 atoms): 4 s (32 k-points) and 10 s (6×6×6 k-mesh) on 4 vCPUs (AMD EPYC).", "Together these used 4.1 vCPU-hours.", "Its runs, timed or not, include those on the perfect crystal, but not any shared ones behind its element's energy."]}}